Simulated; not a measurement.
{"formula": "MgB2", "space_group": "P6/mmm", "property": "sound speeds, the Debye temperature, and rough estimates of the thermal conductivity", "method": {"name": "Christoffel's equation for sound, starting from the crystal as relaxed in AM05", "program": "VASP 6.6.1", "run_in": "AM05", "by_quantity": ["Debye temperature, longitudinal speed of sound, transverse speed of sound: AM05, from the elastic constants"], "in_general": "The elastic constants, from strained cells in the ground state's own method, give the speeds and the Debye temperature. Cahill's model gives the conductivity of a glass, and Slack's formula a rough one for the crystal, with no scattering calculated and the anharmonicity guessed from Poisson's ratio. In our test on 51 measured crystals, with r²SCAN's elastic constants, Slack's was typically off by a factor of 2.6, either way. The ground state's own program gives the stresses. Our own scripts fit the elastic constants to them, and apply the published formulas."}, "values": {"longitudinal_sound_speed_of_a_polycrystal_in_km/s": 10.87, "shear_sound_speed_of_a_polycrystal_in_km/s": 6.8, "Debye_mean_of_the_sound_speeds_in_km/s": 7.31, "highest_sound_speed_in_any_direction_in_km/s": 12.69, "lowest_sound_speed_in_any_direction_in_km/s": 5.37, "acoustic_impedance_of_a_polycrystal_in_MRayl": 29.2, "Debye_temperature_from_the_elastic_constants_in_K": 1029, "least_lattice_thermal_conductivity_at_300_K_by_Cahill's_model_in_W/(m_K)": 1.75, "lattice_thermal_conductivity_at_300_K_by_Slack's_formula_in_W/(m_K)": null}, "structure": {"cell": {"a": 3.064, "c": 3.493}, "sites": [["Mg", "1a", 0, 0, 0], ["B", "2d", "1/3", "2/3", 0.5]], "relaxed_in": "AM05", "starting_structure": "a measured one from the Crystallography Open Database"}, "notes_on_the_results": {"notes": ["Sound, from the elastic constants by VASP's AM05: in a polycrystal 10.87 km/s lengthwise and 6.80 in shear, from a bulk modulus of 152 GPa, a shear modulus of 124 GPa and a density of 2.68 g/cm³. Its acoustic impedance is 29.2 MRayl.", "The three waves' speeds in km/s are 12.69, 8.32 and 5.37 along a; 9.94, 5.37 and 5.37 along c. Over all directions they range from 5.37 to 12.69.", "Debye temperature: 1029 K, from a mean speed of 7.31 km/s, which is over the single crystal's directions and weights the slowest waves most.", "Cahill's model gives 1.75 W/(m K) at 300 K for the conductivity that its lattice would have as a glass, which is roughly the least that it could have.", "In AM05 it is a metal, whose electrons carry and scatter heat, so Slack's estimate is left out."]}, "run_times": {"this_calculation": ["The learned potential PET-OMat, finite-difference Hessian to precondition DFT's relaxation, 4 runs (3 atoms): 1 to 11 s each on 4 vCPUs (AMD EPYC), summing to 23 s.", "VASP, AM05 relaxation in a fixed cell for the elastic constants, 4 runs (3 atoms, 12,096 k-points): from 17 s (1 step) to 5.0 min (3 steps) on 16 vCPUs, summing to 9.1 min.", "Together these used 2.5 vCPU-hours."]}}